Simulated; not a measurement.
{"formula": "Fe5Co3", "space_group": "R-3m", "property": "relaxed structure and formation energy", "method": {"name": "r²SCAN", "program": "dft", "known_error": "On magnetic metals in our tests, it missed measured formation enthalpies by 0.08 eV per atom and volumes by 2% on average. Its competing phases and elements may have used any of our builds. Put on one zero, their energies agreed within 0.13 meV per atom in nine of ten, but about one magnetic run in fifty ended in another state."}, "notes": ["A learned potential took the relaxation's first steps, and DFT finished it. No distortion of lower symmetry was looked for, except any that an order of spins or orbitals brings, so the crystal may be unstable against one.", "The hull is built from a list of measured and predicted phases of these elements, in the same method. Most of those were relaxed by a learned potential and then loosely by DFT, which in a few left the potential's cell as it was.", "In our tests the cohesive energies of 22 transition metals missed by 0.4 eV per atom on average, and a compound carries its elements' errors in proportion.", "The states at the Fermi level are averaged over about 0.1 eV.", "A label such as Fe1 counts that element's sites, in the structure's order.", "The formation energy is relative to ferromagnetic bcc Fe and ferromagnetic fcc Co (lower in r²SCAN than its usual form).", "r²SCAN puts the magnetic metals Cr, Fe and Co too low in energy beside many of their compounds, so one that has been made can seem unstable, most of all where that element is among its competing phases. In our tests, the formation energies of CoSb, Co₂P, Zr₂Co, HfCo₂, FeGe, FeSi and Cr₃Si lay about 0.1 to 0.2 eV per atom above measured ones, but those of Pt's alloys with Cr or Fe (CrPt₃, FePt, FePt₃ and Fe₃Pt) lay about as far below.", "r²SCAN can give a metal moments that are too large, or that the real one lacks, and can choose the wrong order."], "caution": "Some of these results are doubtful; see the notes after them.", "structure": {"cell": {"a": 4.008, "c": 19.665}, "sites": [["Fe", "3a", 0, 0, 0], ["Fe", "6c", 0, 0, 0.1252], ["Fe", "6c", 0, 0, 0.3753], ["Co", "3b", 0, 0, 0.5], ["Co", "6c", 0, 0, 0.2495]], "relaxed_in": "r²SCAN", "before_relaxation": {"source": "a calculated one from the Alexandria database", "space_group": "R-3m", "cell": {"a": 4.024, "c": 19.726}, "sites": [["Fe", "3a", 0, 0, 0], ["Fe", "6c", 0, 0, 0.1249], ["Fe", "6c", 0, 0, 0.375], ["Co", "3b", 0, 0, 0.5], ["Co", "6c", 0, 0, 0.2496]]}}, "values": {"formation_energy_eV_per_atom": -0.179, "energy_above_hull_meV_per_atom": 2, "cohesive_energy_eV_per_atom": 4.87, "band_gap_eV": 0.0, "states_at_fermi_level_per_eV_per_atom": 0.24, "unenhanced_sommerfeld_coefficient_mJ_per_K2_per_mol_of_atoms": 0.57, "density_g_per_cm3": 8.31, "volume_Å3_per_atom": 11.4, "magnetic_order": "ferromagnetic", "kind_of_order_is_decided_in_this_method": true, "net_moment_μB_per_formula_unit": 19.09, "dimensions_of_bonding": 3, "is_polar": false, "nearest_neighbours_Å": {"Fe–Co": 2.45, "Fe–Fe": 2.46}, "neighbours": {"Fe1": "8 Fe at 2.46 Å and 6 Co at 2.84 Å", "Fe2": "7 Co at 2.45 Å and 7 Fe (1 at 2.46 and 6 at 2.83 Å)", "Fe3": "5 Co (1 at 2.45, 3 at 2.46 and 1 at 2.47 Å) and 9 Fe (3 at 2.46, 3 at 2.83 and 3 at 2.84 Å)", "Co1": "8 Fe at 2.45 Å and 6 Co at 2.83 Å", "Co2": "11 Fe (8 at 2.45 to 2.47 and 3 at 2.84 Å) and 3 Co at 2.83 Å"}, "lowest_mixture_of_other_formulas": [{"formula": "Fe9Co7", "space_group": "Pm-3m", "share_of_atoms": 0.588, "formation_energy_eV_per_atom": -0.205, "structure_is_from": "the Materials Project"}, {"formula": "Fe5Co2", "space_group": "R-3m", "share_of_atoms": 0.412, "formation_energy_eV_per_atom": -0.146, "structure_is_from": "Alexandria"}], "energy_above_that_mixture_meV_per_atom": 2}, "notes_on_the_results": {"notes": ["Another structure of this formula, one from the Materials Project in space group Im-3m, lies 3 meV per atom below the crystal, which counts as a tie, and has nearly the same volume."]}, "run_times": {"relaxation_and_ground_state": ["The learned potential PET-OMat, first guess at the structure, which DFT may not use (8 atoms): 8 s on 4 vCPUs (Intel Xeon).", "r²SCAN single point, 20 runs (8 atoms): from 10 s (108 k-points, spin-polarised) to 23 s (864 k-points, spin-polarised) on 4 vCPUs (AMD EPYC), summing to 5.7 min.", "r²SCAN single point, 19 runs (spin-polarised): from 9 s (16 atoms, 250 k-points, light settings) to 27 s (32 atoms, 128 k-points, light settings) on 16 vCPUs (AMD EPYC), summing to 4.3 min.", "r²SCAN relaxation, 4 runs (spin-polarised): from 11 s (8 atoms, 500 k-points, 5 steps) to 42 s (16 atoms, 224 k-points, 8 steps) on 16 vCPUs (AMD EPYC), summing to 1.9 min.", "r²SCAN single point with band energies (8 atoms, 864 k-points, bands at 213 k-points, spin-polarised): 16 s on 16 vCPUs (AMD EPYC).", "Together these used 2.1 vCPU-hours."]}}